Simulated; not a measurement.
{"formula": "La3RhSi2", "space_group": "Pnma", "property": "Bader charges", "method": {"name": "r²SCAN, with Bader's analysis of the density", "program": "our DFT code", "known_error": "In our tests on over 100 crystals, our DFT code's and VASP's mean charges of an element differed by 0.01 e in the median, and by about 0.3 e at most, in perchlorates, where our DFT code's match a calculation with all the electrons."}, "notes": ["Sites are numbered by element in the order of the structure's list, and are given only where an element's atoms differ by 0.05 e or more.", "A Bader charge is not an oxidation state: in a salt it's usually smaller, and in an alloy it also counts how the atoms share the space.", "Our own script averages the atoms' charges, and gives any maximum of the density on a bond between two like atoms of a non-metal or metalloid to those atoms.", "Electrons between the atoms, as in an electride, count as an atom's unless the density has a maximum there."], "structure": {"cell": {"a": 12.226, "b": 4.41, "c": 11.64}, "sites": [["La", "4c", 0.0561, 0.25, 0.1244], ["La", "4c", 0.2209, 0.25, 0.7997], ["La", "4c", 0.3817, 0.25, 0.0534], ["Rh", "4c", 0.1275, 0.25, 0.3599], ["Si", "4c", 0.2998, 0.25, 0.4922], ["Si", "4c", 0.4773, 0.25, 0.8133]], "relaxed_in": "r²SCAN", "starting_structure": "a calculated one from the Alexandria database"}, "values": {"mean_charges_e": {"La": 1.34, "Rh": -1.2, "Si": -1.41}, "charges_of_unlike_sites_e": {"Si1": -1.6, "Si2": -1.22}, "mean_basin_volumes_Å3": {"La": 24.7, "Rh": 23.2, "Si": 29.8}}, "ground_state": {"method": "r²SCAN", "program": "our DFT code", "energy_above_hull_meV_per_atom": 0, "magnetic_order": "none"}, "run_times": {"this_property": ["Our DFT code, r²SCAN single point with Bader charges (24 atoms, 144 k-points): 34 s on 16 vCPUs (Intel Xeon)."]}}